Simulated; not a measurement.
{"formula": "YMnNiGe2", "space_group": "I-4m2", "property": "magnetic ground state among collinear orders", "method": {"name": "r²SCAN", "program": "dft", "known_error": "On metals of V to Ni other than oxides and halides in our tests, it told rightly whether a magnet has a net moment or is an antiferromagnet in 82 of 96, made strong magnets' net moments 14% too large on average, and gave moments to 13 of 22 that have no magnetic order. Its competing phases and elements may have used any of our builds. Put on one zero, their energies agreed within 0.13 meV per atom in nine of ten, but about one magnetic run in fifty ended in another state."}, "notes": ["The moments are spins alone, and a site's is that within a sphere whose radius is about 0.4 of its atom's shortest bond.", "The polarisation is averaged over about 0.1 eV.", "Moments that are too large can reverse the polarisation's sign, as they do in iron.", "In our tests r²SCAN made most magnetic metals' net moments too large, a few by over half. A weak moment can be several times too large, and even a large one may not be real."], "caution": "Some of these results are doubtful; see the notes after them.", "structure": {"cell": {"a": 4.026, "c": 10.435}, "sites": [["Y", "2a", 0, 0, 0], ["Mn", "2c", 0, 0.5, 0.25], ["Ni", "2d", 0, 0.5, 0.75], ["Ge", "4e", 0, 0, 0.381]], "relaxed_in": "r²SCAN", "starting_structure": "a calculated one from the Alexandria database"}, "values": {"magnetic_order": "ferromagnetic", "kind_of_order_is_decided_in_this_method": true, "net_moment_μB_per_formula_unit": 4.09, "magnetisation_T": 0.56, "site_moments_μB": {"Y": 0.04, "Mn": 3.53, "Ni": 0.4, "Ge": -0.04}, "spin_polarisation_at_fermi_level_percent": 1, "list_of_orders": [{"order": "parallel spins", "energy_meV_per_magnetic_atom": 0}, {"order": "spins opposed in 1/4 of the Mn–Mn pairs at 4.03 Å and 1/4 at 5.94 Å", "energy_meV_per_magnetic_atom": 21}, {"order": "spins opposed in half of the Mn–Mn pairs at 4.03 Å and half at 5.94 Å", "energy_meV_per_magnetic_atom": 57}, {"order": "spins opposed in none of the Mn–Mn pairs at 4.03 Å and all at 5.94 Å", "energy_meV_per_magnetic_atom": 78}, {"order": "spins opposed in all of the Mn–Mn pairs at 4.03 Å and half at 5.94 Å", "energy_meV_per_magnetic_atom": 81}]}, "ground_state": {"method": "r²SCAN", "program": "dft", "energy_above_hull_meV_per_atom": 3}, "notes_on_the_results": {"notes": ["By their coarse meshes of k-points, the list's energies can be several meV off.", "This is the lowest state found from six collinear starts. The list's distances and energies, per Mn, are from rougher runs with fewer k-points, on the structure relaxed from parallel spins. With the two compared states relaxed and with the full k-points, the best other state lies 13.6 meV per Mn higher. The best other state turns over less often than the simplest orders do, as with two layers up and two down, or unevenly, as with one spin in four. Against parallel spins, the lowest of the simplest lies at +46 meV per Mn with the full k-points."]}}